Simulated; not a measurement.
{"formula": "AgAsO3", "space_group": "C2/c", "property": "electric field gradients and quadrupole couplings", "method": {"name": "r²SCAN", "program": "dft", "known_error": "In our tests on 74 crystals, 83 quadrupole couplings of various elements lay typically 10% from the measured ones, and within 25% four times in five, though small ones can be far off."}, "notes": ["The gradients are for atoms at rest. Vzz is the tensor's principal value of largest size. A coupling is the size of eQVzz/h, for the isotope's tabulated quadrupole moment Q (Stone, IAEA, INDC(NDS)-0833, 2021). A site's number counts its element's sites in the structure's order.", "The remaining notes are on the crystal's structure and ground state.", "r²SCAN puts Cu's and Ag's filled d levels too high, so such a compound's gap is typically 0.8 to 1.5 eV too narrow, and can close."], "caution": "The crystal's structure or ground state is in some doubt; see the notes after the results.", "values": {"sites": {"Ag1": {"Vzz_1e21_V_per_m2": 6.14, "asymmetry": 0.59}, "Ag2": {"Vzz_1e21_V_per_m2": -9.83, "asymmetry": 0.14}, "As": {"Vzz_1e21_V_per_m2": -17.1, "asymmetry": 0.48, "Vzz_axis": "at 28° to its shortest bond (to O)", "isotope": "75As", "quadrupole_coupling_size_MHz": 129, "highest_NQR_line_MHz": 66.7}, "O1": {"Vzz_1e21_V_per_m2": 14.7, "asymmetry": 0.07, "isotope": "17O", "quadrupole_coupling_size_MHz": 9.11, "highest_NQR_line_MHz": 2.73}, "O2": {"Vzz_1e21_V_per_m2": 15.0, "asymmetry": 0.31, "isotope": "17O", "quadrupole_coupling_size_MHz": 9.26, "highest_NQR_line_MHz": 2.73}, "O3": {"Vzz_1e21_V_per_m2": 13.8, "asymmetry": 0.76, "isotope": "17O", "quadrupole_coupling_size_MHz": 8.53, "highest_NQR_line_MHz": 2.35}}}, "structure": {"cell": {"a": 10.897, "b": 10.509, "c": 5.085, "beta": 100.75}, "sites": [["Ag", "4e", 0, 0.1014, 0.25], ["Ag", "4e", 0, 0.7263, 0.25], ["As", "8f", 0.212, 0.4113, 0.2586], ["O", "8f", 0.1339, 0.0855, 0.6839], ["O", "8f", 0.135, 0.2807, 0.1542], ["O", "8f", 0.1529, 0.4601, 0.5439]], "relaxed_in": "r²SCAN", "starting_structure": "a calculated one from the Alexandria database"}, "ground_state": {"method": "r²SCAN", "program": "dft", "energy_above_hull_meV_per_atom": 39, "magnetic_order": "none"}, "notes_on_the_results": {"notes": ["By Löwdin's projections, As's p orbital along the axis of Vzz holds 0.65 electrons, and the two across it 0.67 each on average. These counts move charge from anions to cations, so they compare only between sites with like neighbours, and to about 0.03 electron. In our tests an imbalance of under 0.2 electron followed the gradient poorly.", "The remaining notes are on the crystal's structure and ground state.", "The crystal lies 39 meV per atom above another structure of this formula, one from the Materials Project in space group R-3."]}, "run_times": {"this_property": ["r²SCAN single point with electric field gradients (20 atoms, 144 k-points): 11 s on 16 vCPUs (AMD EPYC).", "r²SCAN single point (20 atoms, 144 k-points): 15 s on 16 vCPUs (Intel Xeon).", "Together these used 6.9 vCPU-minutes."]}}